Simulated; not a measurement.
{"material": "amorphous Ge₁₀Se₉₀", "nominal_atomic_percent": {"Ge": 10.0, "Se": 90.0}, "how_its_cells_were_made": "A learned potential (a NEP) cooled 6 melts of about 100 atoms (starting temperature 1200 K) at 0.7 K/ps, under 0.3 GPa, and another, PET-MAD, annealed them. VASP, in r²SCAN+rVV10 without spin, then relaxed each glass's atoms and volume at 0 K. The melts were cooled under a load, which was chosen to bring six trial glasses near their measured densities. So fast a quench leaves more disorder than a real glass has, and the composition may really crystallise or unmix.", "cell": "Number 5 of 6. One cell's values scatter about the glass's.", "atoms_in_the_cell": {"Ge": 10, "Se": 90}, "structure": {"method": "A learned potential's quench, last relaxed in r²SCAN+rVV10 by our DFT code.", "cubic_cell_side_angstrom": 14.539, "positions_angstrom": {"Ge": [[4.71, 1.97, 3.74], [13.72, 9.05, 1.74], [3.67, 5.16, 4.84], [13.71, 3.69, 12.27], [8.81, 11.28, 10.44], [13.09, 0.57, 13.93], [10.99, 1.9, 1.32], [3.42, 0.76, 9.11], [10.78, 7.36, 8.09], [9.24, 2.27, 4.3]], "Se": [[3.28, 13.01, 3.63], [14.2, 1.17, 6.4], [10.63, 9.56, 5.24], [8.1, 12.13, 1.13], [7.56, 1.86, 5.93], [0.62, 10.15, 3.28], [11.09, 9.66, 7.54], [6.18, 0.38, 4.75], [12.19, 6.56, 13.57], [8.6, 10.67, 5.0], [7.43, 10.66, 12.26], [11.14, 13.18, 4.2], [12.15, 7.21, 10.03], [4.1, 7.2, 11.44], [12.97, 2.67, 5.1], [13.25, 1.23, 1.68], [11.69, 3.61, 10.95], [1.93, 2.58, 8.84], [14.28, 9.09, 5.18], [7.85, 10.05, 8.61], [8.44, 7.2, 13.5], [6.87, 10.3, 1.91], [0.55, 12.12, 10.64], [1.76, 3.92, 4.11], [2.43, 8.57, 7.88], [14.5, 13.75, 5.07], [5.82, 7.72, 4.02], [2.62, 1.86, 4.87], [14.21, 9.97, 10.09], [4.14, 8.99, 13.01], [12.81, 12.3, 5.68], [3.05, 2.05, 0.39], [10.04, 5.58, 13.06], [4.84, 1.06, 1.58], [13.3, 4.66, 14.43], [7.72, 5.87, 6.64], [3.51, 10.84, 4.66], [9.27, 0.75, 2.46], [2.46, 12.51, 1.51], [11.7, 10.25, 1.26], [4.31, 11.69, 0.31], [3.59, 4.31, 0.54], [10.68, 8.52, 11.39], [11.1, 10.81, 10.96], [7.18, 3.58, 14.37], [0.12, 6.9, 4.48], [0.2, 1.57, 12.54], [6.58, 7.98, 6.18], [5.13, 11.33, 6.24], [8.97, 4.37, 3.25], [8.7, 13.64, 10.2], [5.33, 4.75, 13.54], [2.56, 3.78, 10.83], [8.63, 6.43, 8.69], [11.67, 5.91, 6.44], [2.68, 13.77, 7.43], [10.82, 1.22, 13.57], [12.33, 0.14, 10.11], [0.26, 8.84, 14.17], [8.52, 8.65, 2.39], [5.66, 1.17, 8.47], [6.19, 3.13, 9.65], [6.22, 7.14, 10.49], [4.0, 5.24, 7.18], [14.17, 13.6, 9.11], [13.35, 5.22, 7.93], [7.22, 1.7, 12.99], [13.56, 12.79, 13.77], [5.38, 13.44, 13.68], [5.58, 4.18, 3.82], [3.78, 8.0, 0.57], [0.69, 5.12, 11.08], [1.75, 8.86, 10.12], [5.89, 9.41, 9.67], [7.59, 6.9, 1.13], [12.52, 12.42, 1.4], [4.87, 12.97, 11.47], [10.99, 4.19, 2.05], [1.66, 7.03, 0.15], [9.26, 12.9, 5.51], [3.76, 11.8, 8.13], [9.19, 11.39, 13.75], [12.71, 3.15, 8.91], [8.03, 2.58, 10.96], [13.1, 6.93, 2.68], [10.48, 14.03, 8.75], [10.85, 2.1, 6.01], [3.43, 7.37, 4.06], [3.04, 14.48, 11.28], [1.93, 6.29, 7.51]]}}, "density": {"method": "The volume that VASP's r²SCAN+rVV10 gave after the learned potential's quench.", "known_error": "It was about 4% under the measured density in 32 chalcogenide glasses and films.", "g_per_cm3": 4.23}, "thermal_conductivity": {"method": "Calculated by the harmonic theory of Allen and Feldman, in r²SCAN+rVV10 without spin, by our plane-wave PAW DFT code. That relaxed the cell's atoms again at its volume, to 0.003 eV/Å, and found its force constants by perturbation theory, at 300 eV and Γ. They were interpolated to 4×4×4 wavevectors, with the long-ranged forces of the Born charges. A mode's diffusivity sums its couplings to the others by the heat flux, and we gave that sum's delta function a Gaussian's standard deviation of 0.35 meV, which is four spacings of the lower half of the modes. The modes have Bose–Einstein statistics, and the structure is frozen at every temperature. Anharmonicity, the long free paths of sound waves, any electrons' heat and a film's interfaces are left out.", "known_error": "It usually reads low, and it failed its check on changes. For about 35 chalcogenide glasses and films at room temperature, it gave a median of about 0.75 of the measured value, and 0.6 to 1.15 for eight in ten. Most bulk selenides read about 0.7, as did Ge₂Sb₂Te₅, the best-measured film, while one laboratory's films and two Te-rich glasses mostly read high. It followed the changes among bulk Ge–Ga–Se glasses, but among like tellurides it did worse than assuming none. Other temperatures are unchecked, and many such glasses soften or crystallise below 600 K.", "at_300_k_w_per_m_k": 0.128, "along_x_y_and_z_at_300_k_w_per_m_k": [0.123, 0.129, 0.133], "by_temperature_w_per_m_k": {"100 K": 0.119, "150 K": 0.124, "200 K": 0.126, "250 K": 0.128, "300 K": 0.128, "400 K": 0.129, "500 K": 0.129, "600 K": 0.13}}, "dielectric_response": {"method": "Perturbation theory in r²SCAN+rVV10 by our DFT code, on one shifted k-point, with the ions' part from the harmonic modes at Γ. One soft mode can dominate that part in a cell.", "known_error": "These weren't checked against measurements, and defect levels in a quenched cell's gap can inflate them. In 99 chalcogenide cells the electronic constant was a median 6% above that of a method in VASP, and the static one 9%.", "electronic_dielectric_constant": 6.8, "static_dielectric_constant": 8.07, "mean_born_charges_e": {"Ge": 2.33, "Se": -0.26}}, "run_times": ["r²SCAN+rVV10 relaxation, perturbation theory with a field and Allen–Feldman sums in our DFT code (100 atoms): 1,163 s on 16 vCPUs (AMD EPYC)."]}